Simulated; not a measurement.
{"formula": "Cr4SnSe8", "space_group": "F-43m", "property": "Bader charges", "method": {"name": "r²SCAN, with Bader's analysis of the density", "program": "our DFT code", "known_error": "In our tests on over 100 crystals, our DFT code's and VASP's mean charges of an element differed by 0.01 e in the median, and by about 0.3 e at most, in perchlorates, where our DFT code's match a calculation with all the electrons."}, "notes": ["Sites are numbered by element in the order of the structure's list, and are given only where an element's atoms differ by 0.05 e or more.", "A Bader charge is not an oxidation state: in a salt it's usually smaller, and in an alloy it also counts how the atoms share the space.", "Our own script averages the atoms' charges, and gives any maximum of the density on a bond between two like atoms of a non-metal or metalloid to those atoms.", "Electrons between the atoms, as in an electride, count as an atom's unless the density has a maximum there.", "The values leave out spin–orbit coupling.", "The remaining notes are on the crystal's structure and ground state.", "Without a U, r²SCAN can turn an insulating sulfide or selenide with moments into a metal, as r²SCAN did GaV₄S₈ in our tests, though most such metals had no gap in HSE06 either.", "r²SCAN can give a metal moments that are too large, or that the real one lacks, and can choose the wrong order."], "caution": "The crystal's structure or ground state is in some doubt; see the notes after the results.", "values": {"mean_charges_e": {"Cr": 1.24, "Sn": 1.26, "Se": -0.78}, "charges_of_unlike_sites_e": {"Se1": -0.81, "Se2": -0.75}, "mean_basin_volumes_Å3": {"Cr": 10.9, "Sn": 22.5, "Se": 29.8}}, "structure": {"cell": {"a": 10.675}, "sites": [["Cr", "16e", 0.3836, 0.3836, 0.3836], ["Sn", "4a", 0, 0, 0], ["Se", "16e", 0.1392, 0.1392, 0.1392], ["Se", "16e", 0.6156, 0.6156, 0.6156]], "relaxed_in": "r²SCAN", "starting_structure": "a calculated one, made by putting other elements into a structure from the Materials Project or the Crystallography Open Database and relaxing it with the learned potential PET-OMat"}, "ground_state": {"method": "r²SCAN", "program": "our DFT code", "energy_above_hull_meV_per_atom": 5, "magnetic_order": "ferromagnetic", "kind_of_order_is_decided_in_this_method": false}, "notes_on_the_results": {"notes": ["The remaining notes are on the crystal's structure and ground state.", "The magnetic order is undecided, since the lowest states are too close to rank with confidence.", "Spin–orbit coupling takes the ground state's density of states at the Fermi level from 0.14 to 0.00 per eV per atom."]}, "run_times": {"this_property": ["Our DFT code, r²SCAN single point with Bader charges (13 atoms, 432 k-points, spin-polarised): 36 s on 16 vCPUs (AMD EPYC)."]}}